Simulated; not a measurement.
{"formula": "Cs2Nb3O5Cl7", "space_group": "C2/c", "property": "relaxed structure and formation energy", "method": {"name": "r²SCAN+rVV10", "program": "dft"}, "notes": ["A learned potential took the relaxation's first steps, and DFT finished it. No distortion of lower symmetry was looked for, except any that an order of spins or orbitals brings, so the crystal may be unstable against one.", "The hull is built from a list of measured and predicted phases of these elements, in the same method. Most of those were relaxed by a learned potential and then loosely by DFT, which in a few left the potential's cell as it was.", "In our tests the cohesive energies of 22 transition metals missed by 0.4 eV per atom on average, and a compound carries its elements' errors in proportion.", "A label such as Nb1 counts that element's sites, in the structure's order.", "The formation energy is relative to bcc Cs, bcc Nb, O₂ molecules and Cl₂ molecules.", "Our list of phases has no other structure of this formula, so none was compared.", "The gap in r²SCAN+rVV10 is typically 20 to 30% too narrow, by our tests."], "values": {"formation_energy_eV_per_atom": -2.395, "energy_above_hull_meV_per_atom": 0, "cohesive_energy_eV_per_atom": 5.06, "band_gap_eV": 2.85, "gap_is_direct": true, "least_direct_gap_eV": 2.85, "density_g_per_cm3": 3.64, "volume_Å3_per_atom": 23.42, "magnetic_order": "none", "dimensions_of_bonding": 3, "is_polar": false, "nearest_neighbours_Å": {"Nb–O": 1.79, "Nb–Cl": 2.4, "Cs–Cl": 3.34}, "neighbours": {"Cs": "10 Cl at 3.34 to 3.90 Å", "Nb1": "4 O (2 at 1.85 and 2 at 2.11 Å, the nearest two 98° apart) and 2 Cl at 2.40 Å [NbO₄Cl₂ octahedron, uneven bonds, angles 83 to 98°]", "Nb2": "3 O (1 at 1.79, 1 at 1.91 and 1 at 1.97 Å) and 3 Cl (1 at 2.41, 1 at 2.42 and 1 at 2.70 Å) [NbO₃Cl₃ octahedron, uneven bonds, angles 76 to 103°]", "O1 and O2": "2 Nb at 1.85 to 1.97 Å (164 to 180° apart)", "O3": "2 Nb at 1.79 and 2.11 Å (153° apart)", "Cl1": "2 Nb at 2.70 Å (134° apart) and 2 Cs at 3.46 Å", "Cl2, Cl3 and Cl4": "1 Nb at 2.40 to 2.42 Å and 3 Cs at 3.34 to 3.90 Å"}, "shortest_distances_of_other_pairs_Å": {"Nb–Nb": 3.79, "Cs–O": 4.1}, "lowest_mixture_of_other_formulas": [{"formula": "CsNbOCl4", "space_group": "Pbca", "share_of_atoms": 0.549, "formation_energy_eV_per_atom": -2.144, "structure_is_by_analogy": true}, {"formula": "Nb2O5", "space_group": "C2/c", "share_of_atoms": 0.275, "formation_energy_eV_per_atom": -2.932, "structure_is_from": "the Materials Project"}, {"formula": "Cs2NbOCl5", "space_group": "I4mm", "share_of_atoms": 0.176, "formation_energy_eV_per_atom": -2.207, "structure_is_from": "Alexandria"}], "energy_above_that_mixture_meV_per_atom": -24}, "structure": {"cell": {"a": 17.177, "b": 8.874, "c": 11.096, "beta": 109.7}, "sites": [["Cs", "8f", 0.1996, 0.0468, 0.3545], ["Nb", "4e", 0, 0.4657, 0.25], ["Nb", "8f", 0.0028, 0.2128, 0.976], ["O", "4a", 0, 0, 0], ["O", "8f", 0.0008, 0.3981, 0.8764], ["O", "8f", 0.0007, 0.2868, 0.1247], ["Cl", "4e", 0, 0.9051, 0.25], ["Cl", "8f", 0.1467, 0.2102, 0.616], ["Cl", "8f", 0.1481, 0.4414, 0.3257], ["Cl", "8f", 0.1515, 0.2178, 0.0419]], "relaxed_in": "r²SCAN+rVV10", "before_relaxation": {"source": "a calculated one from the Materials Project", "space_group": "C2/c", "cell": {"a": 17.722, "b": 9.077, "c": 11.339, "beta": 109.26}, "sites": [["Cs", "8f", 0.2029, 0.0443, 0.3546], ["Nb", "4e", 0, 0.4673, 0.25], ["Nb", "8f", 0.0022, 0.2111, 0.9742], ["O", "4a", 0, 0, 0], ["O", "8f", 0.0005, 0.3969, 0.8742], ["O", "8f", 0.0006, 0.2883, 0.1209], ["Cl", "4e", 0, 0.9034, 0.25], ["Cl", "8f", 0.1441, 0.2094, 0.6161], ["Cl", "8f", 0.1437, 0.435, 0.323], ["Cl", "8f", 0.1473, 0.2159, 0.0358]]}}, "notes_on_the_results": {"notes": ["Through its 4 O and 2 Cl, Nb1 shares corners with 4 Nb (Nb–O–Nb 153 to 164°). Through its 3 O and 3 Cl, Nb2 shares corners with 4 Nb (Nb–O/Cl–Nb 134 to 180°). That count leaves out Cs.", "The relaxed crystal is itself among the listed phases, one from the Materials Project, and the Materials Project or the COD lists a sample in its space group.", "No moments survive from a start with parallel spins.", "The band gap is direct, at Γ."], "on_the_method": {"known_error": "On compounds with a large volume per atom in our tests, it missed measured formation enthalpies by 0.06 eV per atom and volumes by 1.7% on average. Its competing phases and elements may have used any of our builds. Put on one zero, their energies agreed within 0.13 meV per atom in nine of ten, but about one magnetic run in fifty ended in another state."}}, "run_times": {"relaxation_and_ground_state": ["The learned potential PET-MAD, first guess at the structure, which DFT may not use (34 atoms): 19 s on 4 vCPUs (AMD EPYC).", "r²SCAN+rVV10 single point, 2 runs (34 atoms): 13 s (15 k-points, spin-polarised) and 21 s (60 k-points) on 16 vCPUs (AMD EPYC).", "r²SCAN+rVV10 relaxation (34 atoms, 15 k-points, 8 steps): 19 s on 16 vCPUs (AMD EPYC).", "r²SCAN+rVV10 single point with band energies, 2 runs (34 atoms, 15 k-points): 17 s (bands at 20 k-points) and 20 s (bands at 51 k-points) on 16 vCPUs (AMD EPYC).", "Together these used 25 vCPU-minutes."]}}